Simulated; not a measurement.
{"formula": "MnCo3", "space_group": "Pmmn", "property": "magnetocrystalline anisotropy and orbital moments", "method": {"name": "r²SCAN with spin–orbit coupling, in the projected form, by second variation, summed by tetrahedra, without the spins' canting", "program": "dft", "known_error": "On 20 ferromagnetic metals in our tests, given their measured structures and orders, it had the measured easy direction for 16 and the anisotropy constant within a factor of two for 10, but another order can reverse its sign. r²SCAN has no unique form for spins that can tilt. On 60 random magnets with small cells, in the DFT code but with smearing, older PAW data and coarser k-meshes, the spin–orbit part in its multicollinear form, which we trust less, differed from the projected form's by a median of 21%, and had the other sign for 6."}, "notes": ["These values belong to the calculated collinear order, which may well not be the real one, and another order would have others.", "Spin–orbit coupling is added to the collinear state by second variation. In r²SCAN the spin moments within atomic spheres are Mn 3.39, Co1 1.86, Co2 2.00 μB. The magnetic atoms are taken to be those of Mn, Co1 and Co2.", "The anisotropy field is 2K/M, the magnetic hardness is √(K/μ₀M²), and the bound on the energy product is for a coercivity as large as that field.", "The anisotropy is for 0 K, and includes the dipolar energy. We haven't tested the orbital moments against measurements.", "An element's sites are numbered as they come in the structure.", "The remaining notes are on the crystal's structure and ground state.", "r²SCAN puts the magnetic metals Cr, Fe and Co too low in energy beside many of their compounds, so one that has been made can seem unstable, most of all where that element is among its competing phases.", "r²SCAN can give a metal moments that are too large, or that the real one lacks, and can choose the wrong order."], "caution": "The crystal's structure or ground state is in some doubt; see the notes after the results.", "values": {"anisotropy_constant_MJ_per_m3": 0.24, "anisotropy_energy_meV_per_magnetic_atom": 0.017, "easy_axis": "a", "hard_axis": "b", "direction_is_clear_of_the_k_point_error": true, "anisotropy_field_T": 0.26, "magnetic_hardness_parameter": 0.24, "bound_on_the_energy_product_kJ_per_m3": 417, "spin_magnetisation_T": 2.24, "orbital_moments_μB": {"spins along a": {"Mn": 0.015, "Co1": 0.087, "Co2": 0.088}, "spins along c": {"Mn": 0.011, "Co1": 0.092, "Co2": 0.085}}}, "measured": ["Measured on Co0.75Mn0.25 (alloy, Fm-3m): saturation moment per atom 0.5 μB (magnetisation)."], "structure": {"origin_choice": 2, "cell": {"a": 4.146, "b": 4.825, "c": 4.653}, "sites": [["Mn", "2a", 0.25, 0.25, 0.1247], ["Co", "2b", 0.25, 0.75, 0.1571], ["Co", "4e", 0.25, -0.011, 0.6332]], "relaxed_in": "r²SCAN", "starting_structure": "a calculated one from the Alexandria database"}, "ground_state": {"method": "r²SCAN", "program": "dft", "energy_above_hull_meV_per_atom": 181, "magnetic_order": "ferromagnetic"}, "notes_on_the_results": {"notes": ["The easiest direction is a. Spins along c cost 0.0172 meV per magnetic atom more, and along b, the hardest, 0.1169. The barrier between the first two is K = 0.236 MJ/m³, to within about 0.040 from the k-points and how they are summed.", "In meV per magnetic atom, the energy along c less that along a is made of +0.0118 from spin–orbit coupling in second variation with smearing, +0.0035 from removing the smearing and +0.0018 from the dipolar fields between the atoms (without a sample's shape). Half the change in each element's spin–orbit energy is Mn +0.0007, Co +0.0089. That splits what two elements cause together equally between them, and would add up to the first part if second order were exact.", "Orbital moments are means over a site's atoms, projected on orthogonalised (Löwdin) atomic orbitals, in second variation, and positive where parallel to the atom's spin.", "The dipolar part is summed over the spin density of the run without spin–orbit coupling. It leaves out each atom's field on itself, taking an atom to be all the points that lie nearest to it. With touching spheres as the atoms, it would be +0.0019 meV per magnetic atom, in place of +0.0018.", "In its projected form, r²SCAN sees the spin density only along the direction that is being tested, so a tilt of the spins away from that direction has no exchange field. Symmetry lets the spins cant when they lie along some of these directions. The projected form leaves out the energy of that canting, which can exceed the whole anisotropy, and reverse its sign.", "The finest k-mesh has 3,456 points. The directions' energies are summed on it by tetrahedra, which have no smearing but converge more slowly with the k-mesh. The density, the spin and orbital moments and the elements' shares have a Gaussian smearing of 0.1 eV. The PAW data and the cutoff, of 561 eV, are the defaults of the DFT code.", "The remaining notes are on the crystal's structure and ground state.", "Another structure of this formula, one from the Materials Project in space group Pm-3m, lies 39 meV per atom below the crystal."]}, "run_times": {"this_property": ["r²SCAN single point (8 atoms, 432 k-points, spin-polarised): 20 s on 4 vCPUs (Intel Xeon).", "NumPy and SciPy, dipolar sum over the spin density: 3 s on 4 vCPUs (Intel Xeon).", "r²SCAN single point with force-theorem magnetic anisotropy, continued from the converged state (8 atoms, 432 k-points, 3,456-point k-mesh for the non-self-consistent bands, spin-polarised): 4.2 min on 4 vCPUs (Intel Xeon).", "Together these used 18 vCPU-minutes."]}}